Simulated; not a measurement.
{"formula": "SrMn3(PO4)3", "space_group": "Imma", "property": "surface energy and band edges", "of": {"face": "(0 1 0)", "termination": "half a plane of O, with half a plane of SrPO2 at 1.25 Å, half a plane of O at 2.49 Å and MnO2 at 2.87 Å beneath it as cut"}, "method": {"name": "r²SCAN+U (U = 1.7 eV on Mn) on a slab, with HSE06 for the band edges that are marked so", "program": "dft"}, "notes": ["The cut isn't flat, but goes round some atoms.", "The cut breaks 8.8 Mn–O (2.13 to 2.25 Å) and 5.9 Sr–O (2.67 Å) bonds per nm², for the two new faces together.", "In the slab's middle, the orbitals that have a U started from the crystal's own filling. Near its faces they went on from a thinner slab's, which had started from that too. The free atoms were slightly shaken. The outer ions' other fillings weren't searched, and one may lie lower.", "The slab is bare and stoichiometric. A learned potential (PET-OMat) chose its cut and starting positions, from which r²SCAN+U relaxed it, with its middle held.", "The remaining notes are on the crystal's structure and ground state.", "In our tests on oxides of divalent Mn or Ni, the gap in r²SCAN with a U was mostly too narrow, by up to 1.8 eV.", "r²SCAN+U can choose the wrong magnetic order, or give one to a crystal that really has none."], "caution": "Some of these results are doubtful; see the notes after them.", "values": {"surface_energy_J_per_m2": null, "ionisation_energy_eV": null, "electron_affinity_eV": null}, "structure": {"cell": {"a": 10.303, "b": 13.914, "c": 6.633}, "sites": [["Sr", "4e", 0, 0.25, 0.3948], ["Mn", "4a", 0, 0, 0], ["Mn", "8g", 0.25, 0.6323, 0.25], ["P", "4e", 0, 0.25, 0.9087], ["P", "8g", 0.25, 0.0734, 0.25], ["O", "8h", 0, 0.1604, 0.0411], ["O", "8i", 0.1173, 0.25, 0.7614], ["O", "16j", 0.1387, -0.0006, 0.1983], ["O", "16j", 0.2053, 0.1338, 0.4279]], "relaxed_in": "r²SCAN+U (U = 1.7 eV on Mn)", "starting_structure": "a measured one from the Crystallography Open Database", "slab": {"atoms": 152, "thickness_A": 27.8, "surface_cell": {"a": 6.63, "b": 10.3, "gamma": 90.0}}}, "ground_state": {"method": "r²SCAN+U", "program": "dft", "energy_above_hull_meV_per_atom": 0, "magnetic_order": "antiferromagnetic"}, "notes_on_the_results": {"notes": ["The slab, or the cell that it's set against, may not have kept the crystal's state of spins and orbitals, since the slab has under a quarter of that cell's gap. So its figures are unreliable, and none is given as a value."], "on_the_method": {"known_error": "None applies, since it gives no value."}}, "run_times": {"this_property": ["The learned potential PET-OMat, first guess at the structure, which DFT may not use (76 atoms): 14 s on 4 vCPUs (AMD EPYC).", "The learned potential PET-OMat, screening and relaxations of candidate slabs, 6 runs: from 10 s (at most 96 atoms) to 12 min (at most 200 atoms, 5 faces) on 16 vCPUs, summing to 30 min.", "r²SCAN+U relaxation in a fixed cell, 7 runs (spin-polarised): from 2.5 min (76 atoms, 12 k-points, cell with vacuum, 7 steps) to 50 min (152 atoms, 6 k-points, cell with vacuum, 23 steps) on 16 vCPUs, summing to 1.8 h.", "r²SCAN+U relaxation in a fixed cell, 3 runs (228 atoms, spin-polarised, cell with vacuum): from 14 min (6 k-points, 8 steps) to 2.1 h (18 k-points, 26 steps) on 32 vCPUs, summing to 2.6 h.", "r²SCAN+U single point, 14 runs (spin-polarised): from 30 s (76 atoms, 45 k-points) to 31 min (228 atoms, 6 k-points, cell with vacuum) on 16 vCPUs, summing to 1.9 h.", "r²SCAN+U single point, 3 runs (228 atoms, spin-polarised, cell with vacuum): from 34 min (36 k-points) to 46 min (24 k-points) on 32 vCPUs, summing to 2.0 h.", "r²SCAN+U single point with band energies, 4 runs (spin-polarised): from 30 s (76 atoms, 8 k-points, bands at 1 k-point) to 36 min (228 atoms, 6 k-points, bands at 14 k-points, cell with vacuum) on 16 vCPUs, summing to 46 min.", "r²SCAN+U single point with band energies (228 atoms, 36 k-points, bands at 17 k-points, spin-polarised, cell with vacuum): 50 min on 32 vCPUs (Intel Xeon).", "HSE06 single point with band energies (76 atoms, 4 k-points, bands at 3 k-points, spin-polarised): 1.8 min on 32 vCPUs (AMD EPYC).", "HSE06 single point (76 atoms, 6 k-points, spin-polarised, cell with vacuum): 2.6 h on 32 vCPUs (Intel Xeon).", "HSE06 single point, out of memory (152 atoms, 4 k-points, spin-polarised, cell with vacuum): 51 s on 16 vCPUs (Intel Xeon).", "Together these used 339 vCPU-hours.", "These runs were for 5 cuts of its faces together."]}}